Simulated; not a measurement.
{"formula": "LaNi2Cu4", "space_group": "I4/mmm", "property": "relaxed structure and formation energy", "method": {"name": "r²SCAN", "program": "dft", "known_error": "On alloys and other crystals with few anions or none in our tests, it missed measured formation enthalpies by 0.05 eV per atom and volumes by 1.5% on average. Its competing phases and elements may have used any of our builds. Put on one zero, their energies agreed within 0.13 meV per atom in nine of ten, but about one magnetic run in fifty ended in another state."}, "notes": ["A learned potential took the relaxation's first steps, and DFT finished it. No distortion of lower symmetry was looked for, except any that an order of spins or orbitals brings, so the crystal may be unstable against one.", "The hull is built from a list of measured and predicted phases of these elements, in the same method. Most of those were relaxed by a learned potential and then loosely by DFT, which in a few left the potential's cell as it was.", "In our tests the cohesive energies of 22 transition metals missed by 0.4 eV per atom on average, and a compound carries its elements' errors in proportion.", "The states at the Fermi level are averaged over about 0.1 eV.", "The formation energy is relative to double hcp La, ferromagnetic fcc Ni and fcc Cu.", "Our list of phases has no other structure of this formula, so none was compared."], "values": {"formation_energy_eV_per_atom": -0.076, "energy_above_hull_meV_per_atom": 102, "cohesive_energy_eV_per_atom": 4.19, "band_gap_eV": 0.0, "states_at_fermi_level_per_eV_per_atom": 0.44, "unenhanced_sommerfeld_coefficient_mJ_per_K2_per_mol_of_atoms": 1.05, "density_g_per_cm3": 8.61, "volume_Å3_per_atom": 14.07, "magnetic_order": "none", "dimensions_of_bonding": 3, "is_polar": false, "nearest_neighbours_Å": {"Cu–Cu": 2.45, "Ni–Ni": 2.46, "La–Cu": 2.74}, "neighbours": {"La": "12 Cu (4 at 2.74 and 8 at 3.01 Å) and 8 Ni at 3.39 Å", "Ni": "2 Ni at 2.46 Å, 8 Cu at 2.60 Å and 4 La at 3.39 Å", "Cu": "4 Cu (2 at 2.45 and 2 at 2.66 Å), 4 Ni at 2.60 Å and 3 La (1 at 2.74 and 2 at 3.01 Å)"}, "lowest_mixture_of_other_formulas": [{"formula": "LaNi2Cu3", "space_group": "P6/mmm", "share_of_atoms": 0.536, "formation_energy_eV_per_atom": -0.204, "structure_is_from": "the Materials Project"}, {"formula": "LaNiCu12", "space_group": "Fm-3c", "share_of_atoms": 0.25, "formation_energy_eV_per_atom": -0.094, "structure_is_by_analogy": true}, {"formula": "La2Ni5Cu5", "space_group": "Pmmm", "share_of_atoms": 0.214, "formation_energy_eV_per_atom": -0.212, "structure_is_from": "the Materials Project"}], "energy_above_that_mixture_meV_per_atom": 102}, "structure": {"cell": {"a": 6.325, "c": 4.923}, "sites": [["La", "2a", 0, 0, 0], ["Ni", "4d", 0, 0.5, 0.25], ["Cu", "8h", 0.3065, 0.3065, 0]], "relaxed_in": "r²SCAN", "before_relaxation": {"source": "a calculated one from the Alexandria database", "space_group": "I4/mmm", "cell": {"a": 6.395, "c": 4.964}, "sites": [["La", "2a", 0, 0, 0], ["Ni", "4d", 0, 0.5, 0.25], ["Cu", "8h", 0.3064, 0.3064, 0]]}}, "notes_on_the_results": {"notes": ["No lower state came from starting with parallel or opposed spins."]}, "run_times": {"relaxation_and_ground_state": ["The learned potential PET-OMat, first guess at the structure, which DFT may not use (7 atoms): 10 s on 4 vCPUs (AMD EPYC).", "r²SCAN single point, 12 runs: from 7 s (7 atoms, 7×7×7 k-mesh, light settings) to 66 s (14 atoms, 160 k-points, spin-polarised, light settings) on 4 vCPUs (Intel Xeon), summing to 5.1 min.", "r²SCAN single point (14 atoms, 180 k-points, spin-polarised, light settings): 30 s on 16 vCPUs (Intel Xeon).", "r²SCAN relaxation (7 atoms, 360 k-points, 7 steps): 22 s on 4 vCPUs (Intel Xeon).", "r²SCAN single point with band energies (7 atoms, 8×8×8 k-mesh, bands at 216 k-points): 29 s on 4 vCPUs (Intel Xeon).", "Together these used 32 vCPU-minutes."]}}